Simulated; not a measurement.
{"formula": "ZnSiO3", "space_group": "Ibam", "property": "dielectric response", "method": {"name": "r²SCAN perturbation theory, at 0 K", "program": "dft", "known_error": "In our tests against measurements, in r²SCAN, electronic permittivities of main-group and closed-shell compounds were typically 4% too high (65 crystals), and static ones under 20 were 4% off (85, mostly measured at room temperature)."}, "notes": ["The indices and the reflectance, at normal incidence, hold well below the gap and above the vibrations, and the polarisability is by Clausius and Mossotti's relation. A single permittivity is a mean over directions, and the single index and the reflectance follow from the mean electronic permittivity. The principal indices are listed lowest first, and the birefringence is their spread.", "Tensors have x along a and y in the plane of a and b, and a Born tensor is that of the atom at its site's listed position, with a row for each direction of the field. An element's sites are numbered in the structure's order.", "The listed frequencies are harmonic, at Γ and transverse, with each degenerate set given once. Stability away from Γ wasn't calculated.", "The remaining notes are on the crystal's structure and ground state.", "The gap in r²SCAN is typically 20 to 30% too narrow, by our tests."], "caution": "The crystal's structure or ground state is in some doubt; see the notes after the results.", "structure": {"cell": {"a": 9.385, "b": 9.625, "c": 5.469}, "sites": [["Zn", "8g", 0, 0.1886, 0.25], ["Si", "8j", 0.2084, 0.4179, 0], ["O", "8f", 0.3347, 0, 0.25], ["O", "8j", 0.12, 0.8963, 0], ["O", "8j", 0.1189, 0.274, 0]], "relaxed_in": "r²SCAN", "starting_structure": "a calculated one from the Alexandria database"}, "values": {"static_permittivity": 6.04, "electronic_permittivity": 2.8, "ionic_permittivity": 3.24, "refractive_index": 1.67, "principal_refractive_indices": [1.635, 1.666, 1.719], "birefringence": 0.084, "reflectance_below_the_gap": 0.063, "electronic_polarisability_Å3_per_formula_unit": 5.53, "static_permittivity_tensor": [[5.95, 0, 0], [0, 6.85, 0], [0, 0, 5.33]], "electronic_permittivity_tensor": [[2.77, 0, 0], [0, 2.67, 0], [0, 0, 2.96]], "born_charges_e": [{"site": "Zn", "mean": 2.05, "tensor": [[2.03, 0, 0.02], [0, 1.76, 0], [0.01, 0, 2.36]]}, {"site": "Si", "mean": 3.37, "tensor": [[3.39, 0.49, 0], [-0.09, 3.25, 0], [0, 0, 3.47]]}, {"site": "O1", "mean": -1.84, "tensor": [[-1.29, 0, 0], [0, -1.7, -0.96], [0, -0.93, -2.53]]}, {"site": "O2", "mean": -1.79, "tensor": [[-2.35, -0.28, 0], [-0.48, -1.37, 0], [0, 0, -1.64]]}, {"site": "O3", "mean": -1.79, "tensor": [[-1.78, -0.82, 0], [-0.74, -1.94, 0], [0, 0, -1.66]]}], "infrared_active_frequencies_cm-1": [87, 136, 138, 195, 209, 256, 273, 298, 331, 352, 425, 476, 486, 516, 529, 611, 866, 933, 984, 1037, 1037, 1082], "permittivity_that_each_adds": [0.0, 0.21, 0.0, 0.09, 0.76, 0.48, 0.13, 0.02, 0.03, 0.02, 0.05, 0.12, 0.02, 0.57, 0.0, 0.06, 0.16, 0.28, 0.0, 0.03, 0.18, 0.05], "other_optical_frequencies_cm-1": [51, 90, 91, 92, 94, 96, 127, 131, 232, 244, 247, 273, 282, 302, 303, 307, 334, 433, 465, 479, 480, 519, 525, 532, 541, 558, 629, 767, 779, 877, 933, 976, 1003, 1037, 1091], "highest_polar_longitudinal_frequency_cm-1": 1141}, "measured": ["Measured on ZnSiO3 (amorphous): refractive index 1.65 (at 589 nm)."], "ground_state": {"method": "r²SCAN", "program": "dft", "energy_above_hull_meV_per_atom": 39, "magnetic_order": "none"}, "notes_on_the_results": {"notes": ["Of the 3.24 that the ions add to the mean permittivity, 0.76 comes from the vibration at 209 cm⁻¹ (kinetic energy 59% O and 33% Zn), 0.57 from that at 516 cm⁻¹ (75% O and 15% Si) and 0.48 from that at 256 cm⁻¹ (45% O, 44% Zn and 11% Si). The lowest vibration that adds 0.1 or more is at 136 cm⁻¹ (74% O and 17% Zn), and adds 0.21. The polar vibrations' mean frequency, weighted by what each adds and taken over inverse squares, is 269 cm⁻¹.", "The lowest optical vibration's kinetic energy is 72% Zn and 25% O, and the highest one's 89% O and 11% Si.", "The structure's symmetry forbids piezoelectricity.", "The remaining notes are on the crystal's structure and ground state.", "The crystal's relaxation moved far from the starting structure.", "Another structure of this formula, a measured one (COD 2106565) in space group C2/c, lies 11 meV per atom below the crystal."]}, "run_times": {"this_property": ["r²SCAN DFPT Γ-point phonons, permittivity and Born charges with their ground state (20 atoms, 45 k-points, further k-points of its own for the field's response): 37 s on 16 vCPUs (Intel Xeon)."]}}